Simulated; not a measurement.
{"formula": "MnV2O6", "space_group": "P-31m", "property": "magnetic ordering temperature, exchange couplings and magnons", "method": {"name": "r²SCAN+U (U = 1.7 eV on Mn and 1 eV on V) fit to collinear orders' energies, with a classical Monte Carlo", "program": "The DFT code and UppASD 6.0.2", "known_error": "On oxides and fluorides with a U it was mostly too low, and came within a quarter of the measured ordering temperature for 7 of 9 in our first test but only 1 of 11 in a second, where it gave 0.1 to 2 times the measured one, and it was far too high for a ferromagnetic iodide."}, "notes": ["The couplings are from the energies of collinear orders, with the relaxed crystal held. 18 runs were made, in cells of up to 36 atoms. The k-meshes have 24 to 75 points.", "The magnons are from linear spin-wave theory without anisotropy.", "The Curie–Weiss temperature is much rougher than an ordering temperature, and can have the wrong sign where couplings compete.", "A coupling's neighbours are the number of such pairs that an atom of its first site has, on average.", "With the same couplings, quantum spins S would have mean-field and Curie–Weiss temperatures (S + 1)/S times as large as these classical ones.", "With a U the couplings and magnons may still be too strong. Classical spins order too low, which can hide that in the temperature.", "The remaining notes are on the crystal's structure and ground state.", "In our tests on oxides of divalent Mn or Ni, the gap in r²SCAN with a U was mostly too narrow, by up to 1.8 eV.", "r²SCAN+U can choose the wrong magnetic order, or give one to a crystal that really has none."], "caution": "Some of these results are doubtful; see the notes after them.", "values": {"neel_temperature_K": 74, "mean_field_temperature_K": 97, "curie_weiss_temperature_K": 56, "model_keeps_the_order": true, "magnon_bandwidth_meV": 14, "fastest_magnon_speed_km_per_s": 2.6, "slowest_magnon_speed_km_per_s": 1.8, "mean_spins_with_what_they_induce_μB": {"Mn": 5.0}, "chief_couplings": [{"pair": "Mn–Mn", "distance_Å": 4.51, "neighbours": 2, "spins": "opposed", "J_meV": 1.59}, {"pair": "Mn–Mn", "distance_Å": 4.85, "neighbours": 6, "spins": "parallel", "J_meV": 3.2}, {"pair": "Mn–Mn", "distance_Å": 6.63, "neighbours": 6, "spins": "opposed", "J_meV": -2.79}, {"pair": "Mn–Mn", "distance_Å": 6.63, "neighbours": 6, "spins": "opposed", "J_meV": 1.35}, {"pair": "Mn–Mn", "distance_Å": 9.03, "neighbours": 2, "spins": "parallel", "J_meV": 0.3}]}, "measured": ["Measured on MnV2O6 (C2/m): Néel temperature 20 K (for Mn, of the Mn moments, from magnetisation measurements, on a polycrystal)."], "structure": {"cell": {"a": 4.855, "c": 4.514}, "sites": [["Mn", "1a", 0, 0, 0], ["V", "2d", "1/3", "2/3", 0.5], ["O", "6k", 0.358, 0, 0.2726]], "relaxed_in": "r²SCAN+U (U = 1.7 eV on Mn and 1 eV on V)", "starting_structure": "a calculated one from the Open Quantum Materials Database"}, "ground_state": {"method": "r²SCAN+U", "program": "dft", "energy_above_hull_meV_per_atom": 75, "magnetic_order": "antiferromagnetic"}, "notes_on_the_results": {"notes": ["Some of its fitted couplings may be false, so none of these values can be relied on.", "They are fitted to E = −Σ J e·e over pairs of unit vectors, so a positive J favours parallel spins. There are 6 couplings, out to 9.0 Å, which take in those of longer bonds. Of the couplings, 1 is too small to tell from none, and taken as none. The fit misses the energies by 0.26 meV per spin, where those energies span 24 meV per spin. So large a misfit could hide weak couplings that matter, so the results are rough.", "All of one atom's couplings add up to: Mn +25.2 meV. In such a sum each counts as positive where it favours this order. In the model, parallel spins lie 5.4 meV per spin above this order, with the structure held.", "In the model this order is stable against every small turn, so no spiral, canting or other order lies lower.", "Couplings that oppose this order cancel 31% of those that favour it. The Monte Carlo's figure is sensitive to errors in that share.", "The fit has strong couplings of opposite signs at about 6.6 Å. They may stand in for a longer bond that it lacks, in which case its ordering temperature and magnons may be far off.", "The remaining notes are on the crystal's structure and ground state.", "The crystal lies 75 meV per atom above another structure of this formula, a measured one (COD 2002874) in space group C2/m."]}, "run_times": {"this_property": ["r²SCAN+U single point, 6 runs (18 atoms, spin-polarised): from 13 s (75 k-points) to 20 s (48 k-points) on 4 vCPUs (Intel Xeon), summing to 1.7 min.", "r²SCAN+U single point, 12 runs (36 atoms, spin-polarised): from 11 s (24 k-points) to 33 s (36 k-points) on 16 vCPUs (Intel Xeon), summing to 3.6 min.", "UppASD, classical Heisenberg Monte Carlo temperature scan with the model's ground state and spin waves (2 spins and 22 couplings per cell, supercells of some thousands of spins): 23 s on 16 vCPUs (AMD EPYC).", "Together these used 71 vCPU-minutes."]}}